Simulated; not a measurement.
{"formula": "AgCuGeSe3", "space_group": "Cc", "property": "surface energy and work function", "of": {"face": "(0 1 0)", "termination": "half a plane of Ag2Se2, with CuGe at 2.01 Å beneath it as cut"}, "method": {"name": "r²SCAN on a slab", "program": "dft", "known_error": "In our r²SCAN tests, work functions were 0.2 eV too low on average and up to 0.7 (37 faces of 16 crystals), and five elements' mean surface energies within 21% of measurement; compounds' are untested."}, "notes": ["The surface stress is rough: in our test on one face of a metal, it went from 0.8 to 1.9 N/m with the mesh and the thickness.", "The cut leaves half of one plane on each side, and a face that ends in a whole plane can have very different values.", "The cut breaks 8.6 Ag–Se (2.64 to 2.65 Å) and 4.3 Cu–Se (2.39 Å) bonds per nm², for the two new faces together.", "The slab is bare and stoichiometric. A learned potential (PET-OMat) chose its cut and starting positions, from which r²SCAN relaxed it. A reconstruction may have been missed, and no other thickness was tried.", "The remaining notes are on the crystal's structure and ground state.", "r²SCAN puts Cu's and Ag's filled d levels too high, so such a compound's gap is typically 0.6 to 1.1 eV too narrow, and can close."], "caution": "Some of these results are doubtful; see the notes after them.", "values": {"surface_energy_J_per_m2": 0.37, "work_function_eV": null, "tensile_surface_stress_averaged_over_directions_N_per_m": 0.0, "outer_atoms_move_out_from_slab_middle_A": {"Se": 0.23, "Ag": -0.67}}, "structure": {"cell": {"a": 7.029, "b": 12.172, "c": 7.079, "beta": 111.36}, "sites": [["Ag", "4a", 0, 0.2505, 0], ["Cu", "4a", -0.0023, 0.0849, 0.4864], ["Ge", "4a", 0.0222, 0.417, 0.5151], ["Se", "4a", 0.3703, 0.0724, 0.6349], ["Se", "4a", 0.3823, 0.4305, 0.6252], ["Se", "4a", 0.4028, 0.2474, 0.103]], "relaxed_in": "r²SCAN", "starting_structure": "a calculated one from the Materials Project", "slab": {"atoms": 24, "thickness_A": 12.2, "surface_cell": {"a": 7.03, "b": 7.08, "gamma": 111.4}}}, "ground_state": {"method": "r²SCAN", "program": "dft", "energy_above_hull_meV_per_atom": 20, "magnetic_order": "none"}, "notes_on_the_results": {"notes": ["The crystal has next to no gap, but the slab has one of 0.48 eV, and its Fermi level is taken at the middle of that. So its levels are unreliable, and aren't given as values.", "The atoms of so soft a crystal can stay where the learned potential left them, with forces under the limit, so the outer atoms' moves are unsure.", "Another cut of this face gives 0.34 J/m²."]}, "run_times": {"this_property": ["The learned potential PET-OMat, first guess at the structure, which DFT may not use (12 atoms): 11 s on 4 vCPUs (Intel Xeon).", "The learned potential PET-OMat, screening and relaxations of candidate slabs, 3 runs (at most 128 atoms): from 64 s (1 face) to 6.4 min (14 faces) on 16 vCPUs (AMD EPYC), summing to 8.6 min.", "r²SCAN relaxation in a fixed cell, 5 runs (cell with vacuum): from 67 s (24 atoms, 36 k-points, 5 steps) to 3.8 min (48 atoms, 18 k-points, 7 steps) on 16 vCPUs (AMD EPYC), summing to 9.8 min.", "r²SCAN single point, 8 runs: from 69 s (24 atoms, 64 k-points, cell with vacuum) to 2.7 min (24 atoms, 384 k-points) on 16 vCPUs (AMD EPYC), summing to 13 min.", "r²SCAN single point (12 atoms, 640 k-points): 3.8 min on 4 vCPUs (Intel Xeon Platinum 8488C).", "r²SCAN single point with band energies, 4 runs (cell with vacuum): from 76 s (24 atoms, 64 k-points, bands at 20 k-points) to 3.1 min (48 atoms, 32 k-points, bands at 17 k-points) on 16 vCPUs (AMD EPYC), summing to 7.5 min.", "Together these used 11 vCPU-hours.", "These runs were for 5 cuts of its faces together."]}}